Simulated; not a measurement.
{"formula": "Y2Rh2Au", "space_group": "P4/mbm", "property": "electric field gradients and quadrupole couplings", "method": {"name": "r²SCAN", "program": "dft", "known_error": "These runs use's own PAW data, which differ from the ground state's."}, "notes": ["The gradients are for atoms at rest. Vzz is the tensor's principal value of largest size. A coupling is the size of eQVzz/h, for the isotope's tabulated quadrupole moment Q (Stone, IAEA, INDC(NDS)-0833, 2021).", "Spin–orbit coupling is left out, which can move the gradients at and beside Au. In our tests it moved some heavy elements' by next to nothing, and Bi's in Bi₂Se₃ by over half."], "caution": "Some of these results are doubtful; see the notes after them.", "values": {"sites": {"Y": {"Vzz_1e21_V_per_m2": -7.09, "asymmetry": 0.51}, "Rh": {"Vzz_1e21_V_per_m2": 11.1, "asymmetry": 0.42}, "Au": {"Vzz_1e21_V_per_m2": 35.2, "asymmetry": 0.0, "Vzz_axis": "along c", "isotope": "197Au", "quadrupole_coupling_size_MHz": 466, "highest_NQR_line_MHz": 233}}}, "structure": {"cell": {"a": 7.275, "c": 3.792}, "sites": [["Y", "4g", 0.1726, 0.6726, 0], ["Rh", "4h", 0.3673, 0.8673, 0.5], ["Au", "2b", 0, 0, 0.5]], "relaxed_in": "r²SCAN", "starting_structure": "a calculated one from the Alexandria database"}, "ground_state": {"method": "r²SCAN", "program": "dft", "energy_above_hull_meV_per_atom": 30, "magnetic_order": "none"}, "notes_on_the_results": {"notes": ["By Löwdin's projections in the DFT code, Au's d orbitals hold 9.64 electrons, and dxy + dx²−y² − (dxz + dyz)/2 − dz² is −0.05, with z along the axis of Vzz. These counts move charge from anions to cations, so they compare only between sites with like neighbours, and to about 0.03 electron. A positive imbalance makes Vzz more positive, but uneven p orbitals, which aren't counted, often outweigh it.", "The gradient at Au is less sure than the known error says. Those of linear gold(I) were 11 to 38% too small, and those of square-planar gold(III) up to 1.9 mm/s off, most of all where the measured one is near zero.", "At Y and Rh, a coarser mesh of k-points may change the gradient by up to a quarter, or by 0.04 × 10²¹ V/m² where it is small."]}, "run_times": {"this_property": ["r²SCAN single point with electric field gradients (10 atoms, 1,920 k-points): 3.4 min on 4 vCPUs (Intel Xeon).", "r²SCAN single point with electric field gradients on a coarser k-mesh as a check (10 atoms, 980 k-points): 37 s on 4 vCPUs (Intel Xeon).", "r²SCAN single point (10 atoms, 448 k-points): 27 s on 4 vCPUs (AMD EPYC).", "Together these used 18 vCPU-minutes."]}}